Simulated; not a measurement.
{"formula": "La3CO2", "space_group": "P-3m1", "property": "Bader charges", "method": {"name": "r²SCAN, with Bader's analysis of the density", "program": "our DFT code", "known_error": "In our tests on over 100 crystals, our DFT code's and VASP's mean charges of an element differed by 0.01 e in the median, and by about 0.3 e at most, in perchlorates, where our DFT code's match a calculation with all the electrons."}, "notes": ["Sites are numbered by element in the order of the structure's list, and are given only where an element's atoms differ by 0.05 e or more.", "A Bader charge is not an oxidation state: in a salt it's usually smaller, and in an alloy it also counts how the atoms share the space.", "Our own script averages the atoms' charges, and gives any maximum of the density on a bond between two like atoms of a non-metal or metalloid to those atoms.", "Electrons between the atoms, as in an electride, count as an atom's unless the density has a maximum there."], "structure": {"cell": {"a": 3.767, "c": 9.116}, "sites": [["La", "1a", 0, 0, 0], ["La", "2d", "1/3", "2/3", 0.3389], ["C", "1b", 0, 0, 0.5], ["O", "2d", "1/3", "2/3", 0.8631]], "relaxed_in": "r²SCAN", "starting_structure": "a calculated one from the Open Quantum Materials Database"}, "values": {"mean_charges_e": {"La": 1.65, "C": -2.04, "O": -1.45}, "charges_of_unlike_sites_e": {"La1": 1.88, "La2": 1.53}, "mean_basin_volumes_Å3": {"La": 21.2, "C": 18.7, "O": 14.9}}, "ground_state": {"method": "r²SCAN", "program": "our DFT code", "energy_above_hull_meV_per_atom": 37, "magnetic_order": "none"}, "notes_on_the_results": {"notes": ["The remaining notes are on the crystal's structure and ground state.", "The crystal lies 37 meV per atom above another structure of this formula, one built by analogy with a form of Pr₃CO₂, in space group Fddd."]}, "run_times": {"this_property": ["Our DFT code, r²SCAN single point with Bader charges (6 atoms, 882 k-points): 15 s on 4 vCPUs (AMD EPYC)."]}}